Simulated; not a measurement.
{"formula": "Sc6Sb2TeSe3", "space_group": "C2/m", "property": "Bader charges", "method": {"name": "r²SCAN, with Bader's analysis of the density", "program": "our DFT code", "known_error": "In our tests on over 100 crystals, our DFT code's and VASP's mean charges of an element differed by 0.01 e in the median, and by about 0.3 e at most, in perchlorates, where our DFT code's match a calculation with all the electrons."}, "notes": ["Sites are numbered by element in the order of the structure's list, and are given only where an element's atoms differ by 0.05 e or more.", "A Bader charge is not an oxidation state: in a salt it's usually smaller, and in an alloy it also counts how the atoms share the space.", "Our own script averages the atoms' charges, and gives any maximum of the density on a bond between two like atoms of a non-metal or metalloid to those atoms.", "Electrons between the atoms, as in an electride, count as an atom's unless the density has a maximum there.", "The values leave out spin–orbit coupling."], "values": {"mean_charges_e": {"Sc": 1.57, "Sb": -1.65, "Te": -1.35, "Se": -1.59}, "charges_of_unlike_sites_e": {"Se1": -1.63, "Se2": -1.57}, "mean_basin_volumes_Å3": {"Sc": 12.0, "Sb": 36.9, "Te": 36.8, "Se": 30.5}}, "structure": {"cell": {"a": 17.513, "b": 3.999, "c": 8.049, "beta": 103.7}, "sites": [["Sc", "4i", 0.163, 0, 0.5913], ["Sc", "4i", 0.1748, 0, 0.0781], ["Sc", "4i", 0.4971, 0, 0.2731], ["Sb", "4i", 0.3334, 0, 0.6677], ["Te", "2a", 0, 0, 0], ["Se", "2c", 0, 0, 0.5], ["Se", "4i", 0.3354, 0, 0.1663]], "relaxed_in": "r²SCAN", "starting_structure": "a calculated one from the Alexandria database"}, "ground_state": {"method": "r²SCAN", "program": "our DFT code", "energy_above_hull_meV_per_atom": 45, "magnetic_order": "none"}, "run_times": {"this_property": ["Our DFT code, r²SCAN single point with Bader charges (12 atoms, 405 k-points): 21 s on 16 vCPUs (AMD EPYC)."]}}